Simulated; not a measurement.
{"formula": "NdBi", "space_group": "Fm-3m", "property": "surface energy and work function", "of": {"face": "(1 1 1)", "termination": "half a plane of Bi, with Nd at 1.87 Å beneath it as cut"}, "method": {"name": "r²SCAN+rVV10 on a slab", "program": "our DFT code", "known_error": "In our r²SCAN tests, work functions were 0.2 eV too low on average and up to 0.7 (37 faces of 16 crystals), and five elements' mean surface energies within 21% of measurement; compounds' are untested."}, "notes": ["The surface stress is rough: in our test on one face of a metal, it went from 0.8 to 1.9 N/m with the mesh and the thickness.", "The cut leaves half of one plane on each side, and a face that ends in a whole plane can have very different values.", "The cut breaks 16.6 Nd–Bi (3.24 Å) bonds per nm², for the two new faces together.", "The slab is bare and stoichiometric. A learned potential (PET-OMat) chose its cut and starting positions, from which r²SCAN+rVV10 relaxed it. A reconstruction may have been missed, and no other thickness was tried.", "The values leave out spin–orbit coupling.", "The remaining notes are on the crystal's structure and ground state.", "Nd is calculated as trivalent, with its 4f electrons held in the core, so their moment and levels are left out. Its PAW file is pslibrary's, regenerated with an added f projector that was set by agreement with VASP.", "The ground state's values with spin–orbit coupling are our DFT code's without it, plus the changes that VASP finds in r²SCAN, since our DFT code can't add it with our PAW files that hold 4f electrons in the core."], "structure": {"cell": {"a": 6.47}, "sites": [["Nd", "4a", 0, 0, 0], ["Bi", "4b", 0.5, 0.5, 0.5]], "relaxed_in": "r²SCAN+rVV10", "starting_structure": "a measured one from the Crystallography Open Database", "slab": {"atoms": 16, "thickness_A": 14.9, "surface_cell": {"a": 4.58, "b": 7.92, "gamma": 90.0}}}, "values": {"surface_energy_J_per_m2": 1.44, "work_function_eV": 4.74, "tensile_surface_stress_averaged_over_directions_N_per_m": -0.1, "outer_atoms_move_out_from_slab_middle_A": {"Bi": -0.05}}, "ground_state": {"method": "r²SCAN+rVV10", "program": "our DFT code", "energy_above_hull_meV_per_atom": 0, "magnetic_order_without_4f_moments": "none"}, "notes_on_the_results": {"notes": ["Another cut of this face gives 1.39 J/m²."]}, "run_times": {"this_property": ["The learned potential PET-OMat, first guess at the structure, which DFT may not use (2 atoms): 7 s on 4 vCPUs (Intel Xeon).", "The learned potential PET-OMat, screening and relaxations of candidate slabs, 3 runs (at most 112 atoms): from 21 s (1 face) to 29 s (8 faces) on 16 vCPUs (Intel Xeon), summing to 72 s.", "Our DFT code, r²SCAN+rVV10 relaxation in a fixed cell (10 atoms, 64 k-points, cell with vacuum, 4 steps): 67 s on 4 vCPUs (Intel Xeon).", "Our DFT code, r²SCAN+rVV10 relaxation in a fixed cell, 4 runs (cell with vacuum, 4 steps): from 17 s (16 atoms, 40 k-points) to 32 s (28 atoms, 24 k-points) on 16 vCPUs (AMD EPYC), summing to 99 s.", "Our DFT code, r²SCAN+rVV10 single point, 5 runs: from 16 s (2 atoms, 3,024 k-points) to 56 s (4 atoms, 1,512 k-points) on 4 vCPUs, summing to 3.2 min.", "Our DFT code, r²SCAN+rVV10 single point, 4 runs (cell with vacuum): from 18 s (14 atoms, 108 k-points) to 52 s (28 atoms, 54 k-points) on 16 vCPUs (AMD EPYC), summing to 2.2 min.", "Together these used 99 vCPU-minutes.", "These runs were for 5 cuts of its faces together."]}}